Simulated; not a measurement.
{"formula": "Cd2Sn2SbP3", "space_group": "C2", "property": "second-order optical susceptibility", "method": {"name": "r²SCAN perturbation theory to third order, for the electrons at low frequency with the ions held, on the structure from r²SCAN+rVV10", "program": "The DFT code, with our own scripts for the figures over directions", "known_error": "The error of these figures isn't known, since our tests against measurement counted no such run."}, "notes": ["The response has local fields but no excitons, and keeps r²SCAN's own gap, which is about 0.5 eV on its k-mesh, though a mesh can miss the band edges.", "The values leave out spin–orbit coupling."], "caution": "Some of these results are doubtful; see the notes after them.", "structure": {"cell": {"a": 13.273, "b": 6.029, "c": 6.097, "beta": 116.65}, "sites": [["Cd", "4c", 0.1358, 0, 0.8632], ["Sn", "4c", 0.1286, 0.5332, 0.3909], ["Sb", "2a", 0, 0.2603, 0], ["P", "2b", 0, 0.7672, 0.5], ["P", "4c", 0.2505, 0.2739, 0.7393]], "relaxed_in": "r²SCAN+rVV10", "starting_structure": "a calculated one from the Open Quantum Materials Database"}, "values": {"powder_d_pm_per_V": null, "largest_d_with_pump_and_harmonic_polarised_alike_pm_per_V": null}, "ground_state": {"method": "r²SCAN+rVV10", "program": "dft", "energy_above_hull_meV_per_atom": 25, "magnetic_order": "none"}, "notes_on_the_results": {"notes": ["This run failed a check, so its figures are only in these notes, as calculated, and aren't given as values. In r²SCAN+rVV10 the least direct gap is only 0.46 eV, under our limit of 0.7 eV, below which a response of third order depends strongly on the gap, and may not be converged.", "d = χ⁽²⁾/2 in pm/V, with x along a, y along b and z normal to both: d₂₃ = −178, d₁₆ = +167, d₁₄ = −143, d₂₂ = +4.97, and symmetry gives the rest.", "Kurtz and Perry's root mean square over orientations, as for a powder, is 190 pm/V. With the pump and its harmonic polarised alike, d reaches 264 pm/V, at θ = 40° from z and φ = 64° from x.", "The electrons' refractive index at low frequency is 3.469 for light polarised at θ = 5° from z and φ = 180° from x; 3.508 along b; 3.612 at θ = 85° from z and φ = 0° from x (x lies along a, and z is normal to a and b). Miller's ratio, the powder's d over the cube of the mean susceptibility of 11.5, is 0.126 pm/V. The run bounds its own numerical error at 1.94 pm/V in an entry of d.", "The remaining notes are on the crystal's structure and ground state.", "In r²SCAN+rVV10, a gap as narrow as this crystal's is often half the real one, or less."]}, "run_times": {"this_property": ["r²SCAN DFPT Raman tensors and χ⁽²⁾ with their ground state (8 atoms, 4×4×4 k-mesh, 7×7×7 k-mesh for the density and further k-points of its own for the field's response): 24 min on 16 vCPUs (AMD EPYC)."]}}